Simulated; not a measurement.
{"formula": "BaMg2", "space_group": "P6_3/mmc", "property": "Bader charges", "method": {"name": "r²SCAN, with Bader's analysis of the density", "program": "our DFT code", "known_error": "In our tests on over 100 crystals, our DFT code's and VASP's mean charges of an element differed by 0.01 e in the median, and by about 0.3 e at most, in perchlorates, where our DFT code's match a calculation with all the electrons."}, "notes": ["Sites are numbered by element in the order of the structure's list, and are given only where an element's atoms differ by 0.05 e or more.", "A Bader charge is not an oxidation state: in a salt it's usually smaller, and in an alloy it also counts how the atoms share the space.", "Our own script averages the atoms' charges, and gives any maximum of the density on a bond between two like atoms of a non-metal or metalloid to those atoms.", "Electrons between the atoms, as in an electride, count as an atom's unless the density has a maximum there."], "caution": "The crystal's structure or ground state is in some doubt; see the notes after the results.", "values": {"mean_charges_e": {"Ba": 0.93, "Mg": -0.46}, "charges_of_unlike_sites_e": {"Mg1": -0.4, "Mg2": -0.49}, "mean_basin_volumes_Å3": {"Ba": 34.3, "Mg": 33.7}}, "structure": {"cell": {"a": 6.677, "c": 10.549}, "sites": [["Ba", "4f", "1/3", "2/3", 0.0556], ["Mg", "2a", 0, 0, 0], ["Mg", "6h", 0.8403, 0.6806, 0.25]], "relaxed_in": "r²SCAN", "starting_structure": "a measured one from the Crystallography Open Database"}, "ground_state": {"method": "r²SCAN", "program": "our DFT code", "energy_above_hull_meV_per_atom": 0, "magnetic_order": "none"}, "notes_on_the_results": {"notes": ["The remaining notes are on the crystal's structure and ground state.", "Learned potentials relaxed some other structures of this formula and put them higher, and DFT didn't calculate them, so one may still be lower."]}, "run_times": {"this_property": ["Our DFT code, r²SCAN single point with Bader charges (12 atoms, 320 k-points): 26 s on 4 vCPUs (AMD EPYC)."]}}